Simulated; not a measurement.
{"property": "capture of carriers at a defect's level", "host": "β-Ga₂O₃", "formula": "Ga2O3", "space_group": "C2/m", "defect": "Sr on a site of Ga", "symbol": "Sr_Ga", "level": "(0/-1)", "lies_on": "site 2 of Ga's 2 kinds (6 O at a mean 2.00 Å in the crystal)", "series": ["Capture at the levels of Sr_Ga in β-Ga₂O₃", "Capture at the (0/-1) level of Sr_Ga in β-Ga₂O₃, alone and with a neighbouring defect", "Capture at the (0/-1) level of defects on a site of Ga in β-Ga₂O₃", "Capture at the (0/-1) level of Sr on a cation's site, in several hosts"], "method": "Every value is calculated by DFT, and not measured, in our plane-wave PAW DFT code. Each is under its method's name: the screened hybrid HSE06; DD-r²SCAN, which is r²SCAN with a share of 1/ε∞ = 0.265 of unscreened exact exchange; the middle-range hybrid HISS; or plain r²SCAN, whose gap is too narrow. The cell has 170 sites, on r²SCAN's lattice, with one mean-value k-point and smooth cutoffs centred on 510 eV (HSE06 and HISS) and 540 eV (DD-r²SCAN and r²SCAN). Each charge's start came from a search of many sites, shapes and spins in r²SCAN and HSE06. HSE06 relaxed those starts. To find two states that a downhill path joins, one charge's structure is then given the other charge and relaxed. Each method relaxed both states at those spins, and followed each along the line through the minima, with closed shells kept unpolarised. Lower electronic states were searched for at both minima's structures, and not at the other points. The points take a looser SCF tolerance than the default, which moved a test's energy by under 0.2 meV. Where the carrier leaves its orbital on the defect, the difference of the two curves is extended as a straight line. Levels have Kumagai and Oba's correction (Phys. Rev. B 89, 195205), and count from that method's own band edges. The ions beyond the cell are added, as a second vibration that a point charge displaces, to the relaxation energies, Huang–Rhys factors, light, barriers and cross-sections. Cross-sections follow Alkauskas, Yan and Van de Walle (Phys. Rev. B 90, 075202), on each method's anharmonic curves. All take HSE06's electron–phonon coupling with the bands within 26 meV of the edge, uncorrected for the cell's charge, and a point charge's Sommerfeld factor at HSE06's harmonic mean mass. That analysis is by our own code. There is no spin–orbit coupling, dispersion term, vibrational entropy or narrowing of the gap by vibrations.", "lab_check": {"result": "This kind missed most of the marks that were set before it was compared with measurements. Only its levels passed. The figures are HSE06's, mostly for Si, Ge and GaN, and no gate oxide or silicon nitride was checked.", "levels": "Passed in HSE06 and DD-r²SCAN, and missed in the other two. 55 of 57 were found, and missed by 0.13 eV on average (10% of the gap), and by up to 0.67. DD-r²SCAN's missed by 0.13, HISS's by 0.18 and r²SCAN's by 0.28. Differences within a host missed by 0.14 eV, which is 90% of their mean size, though those over 0.2 eV had the right sign in 93% of pairs. The only three in oxides (Ga₂O₃ and ZnO) were all about 0.4 eV too shallow (34 to 71% of their depth). HSE06's gaps of GaN and AlN are 8% too narrow, and the other hybrids' 5 to 16% too wide. Oxides' gaps may be further off.", "relaxation_energies": "Missed. 20 were too large by 0.17 eV on average (53% of the measured mean), as an offset and not a factor, and the other hybrids' were larger still. In GaN about 0.07 eV of that comes from how the measured ones are defined. Changes within a host were good to 28%, and those over 0.1 eV had the right sign in 96% of pairs. Ten phonon energies were 37% too low, largely as they leave out the ions beyond the cell.", "light": "Missed. All 16 energies were too low, by 0.45 eV on average (17%; DD-r²SCAN's missed by 12% and HISS's by 11%) and by up to 1.3 in ZnO, though changes over 0.2 eV within a host all had the right sign. Ten widths in GaN were within 11% on average, but their order was unreliable.", "cross_sections": "Missed badly. 30 of 44 got a value. The 16 that release under three times their relaxation energy were off by a median factor of 10, and by up to 10⁵. The other 14 were off by a median factor of about 6,000, and by up to 10¹⁰ or more, nearly all too low, as were all 7 at attractive centres.", "barriers": "Missed. The cross-sections' own had a value for only 11, which missed by 0.02 eV on average, or as much as their size. Of the 16 classical barriers on the curves, 8 were under 0.1 eV, and the rest were 0.12 to 2.3 eV. So a high barrier or a small cross-section here doesn't show that the real capture is slow."}, "known_error": "A random sample, of 69 levels of 25 defects, was repeated in HSE06 in a cell about twice as large, at one k-point. In gaps over 2 eV the levels moved by 0.3% of the gap on average, the relaxation energies by 1.5% of their mean and the barriers by 5% of theirs. In narrower gaps those were 1.3%, 7% and 27%, the last mostly in a few cases. Cross-sections typically moved under twofold, but at worst by over 10⁵ (in Ge). By the later, fuller set of those repeats, about one in nine distances between the minima, and one in seven Huang–Rhys factors, moved by 10% or more. Searching 26 crossings in all coordinates changed their barriers by about 20% of their mean, and lowered 5 by over 0.1 eV. In a small cell, VASP's HSE06 repeated 172 sums of the two relaxation energies to 0.3% of their mean in the wider gaps, and to 0.5% in the narrower. In one more it ended in another electronic state, and was 55% higher. A barrier that rests on an extended curve is rough. Searching 47 defects again, with three times the random moves, found a state that was over 0.1 eV lower at 5 of their 154 stable charges (3%), all in oxides.", "definitions": "Q is the mass-weighted distance along the straight line from the higher charge's minimum (x = 0) to the lower's (x = 1). A charge's relaxation energy is its energy at the other's structure above its own minimum. Its phonon energy is from the cell's curvature along Q about that minimum, and its Huang–Rhys factor counts the phonons in its relaxation. A barrier on the curves is the least classical energy at which the two states meet, with the carrier at its band's edge. Tunnelling or a crossing off the line can make a real activation energy far lower, and a repulsive centre's field adds to it. Marcus's is (released − λ)²/4λ, for the mean relaxation energy λ, where the two are within twofold. A capture is inverted if it releases more than the final charge's relaxation energy. Light's energies are vertical ones, between the level and that band's edge. They're given where they lie in the gap and both charges keep the carrier on the defect, and don't show that it glows. A width is at half height, for a Gaussian. It takes one vibration along the line for all those in the cell, and so is narrower than they would give wherever soft and stiff ones both take part. A cross-section is for direct capture by many phonons alone, into one final structure, and is the coefficient over √(3kT/m), with the density-of-states mass. It leaves out capture through excited or hydrogen-like states, other vibrations, Auger capture and light, so a real one can be far larger. The carrier is taken to be in its band, though many oxides trap holes by themselves. A host's atom between the sites, with an empty site beside it, has sometimes just swung aside by about 1 Å, with its bonds whole. A small v is a vacancy.", "notes_with_values_in_HSE06_unless_they_name_another_method": ["In this host HSE06 traps a hole with no defect, about 0.24 eV from its band's edge. So a defect binds one only by as much as its level is deeper than that.", "Some of these results are doubtful; see the notes after them."], "band_gap_eV": {"HSE06": 4.21, "DD-r²SCAN": 5.54, "HISS": 5.39, "r²SCAN": 3.02}, "level_above_valence_band_eV": {"HSE06": 0.92, "DD-r²SCAN": 1.63, "HISS": 1.45, "r²SCAN": 0.27}, "distance_between_the_minima_u½Å": {"HSE06": 2.72, "DD-r²SCAN": 2.78, "HISS": 2.9, "r²SCAN": 2.29}, "longest_move_of_an_atom_Å": {"HSE06": 0.21, "DD-r²SCAN": 0.22, "HISS": 0.23, "r²SCAN": 0.17}, "part_of_each_relaxation_energy_from_ions_beyond_the_cell_eV": 0.3, "states": [{"charge": 0, "net_spin_μB": 1, "structure_in_HSE06": "One Sr lies on a 6-fold site of Ga, with 7 O at 2.25 to 2.95 Å.", "relaxation_is_a_rough_one_from_an_extended_curve_in": "r²SCAN", "relaxation_energy_eV": {"HSE06": 0.92, "DD-r²SCAN": 1.18, "HISS": 1.27, "r²SCAN": 0.58}, "phonon_energy_meV": {"HSE06": 30, "DD-r²SCAN": 30, "HISS": 30, "r²SCAN": 22}, "Huang_Rhys_factor": {"HSE06": 25.0, "DD-r²SCAN": 33.0, "HISS": 36.0, "r²SCAN": 16.0}}, {"charge": -1, "net_spin_μB": 0, "structure_in_HSE06": "One Sr lies on a 6-fold site of Ga, with 7 O at 2.25 to 3.04 Å.", "relaxation_energy_eV": {"HSE06": 1.38, "DD-r²SCAN": 1.4, "HISS": 1.46, "r²SCAN": 1.03}, "phonon_energy_meV": {"HSE06": 36, "DD-r²SCAN": 37, "HISS": 37, "r²SCAN": 35}, "Huang_Rhys_factor": {"HSE06": 34.0, "DD-r²SCAN": 33.0, "HISS": 35.0, "r²SCAN": 25.0}}], "electron_capture": {"reaction": "Sr_Ga(0) + e⁻ → Sr_Ga(-1)", "centre": "neutral", "energy_released_eV": {"HSE06": 3.29, "DD-r²SCAN": 3.91, "HISS": 3.94, "r²SCAN": 2.75}, "Marcus's_barrier_eV": {"HSE06": 0.99, "DD-r²SCAN": 1.33, "HISS": 1.22, "r²SCAN": 1.18}, "emitted_light_eV": {"HSE06": 1.9, "DD-r²SCAN": 2.51, "HISS": 2.48, "r²SCAN": 1.72}, "its_width_at_0_K_eV": {"HSE06": 0.61, "DD-r²SCAN": 0.58, "HISS": 0.59, "r²SCAN": 0.59}, "absorbed_light_that_frees_the_carrier_eV": {"HSE06": 4.21, "DD-r²SCAN": 5.09, "HISS": 5.2}, "direct_multiphonon_cross_section_at_300_K_cm²": {"HSE06": 1.9e-22, "DD-r²SCAN": "under 1e-24", "HISS": "under 1e-24", "r²SCAN": 8.9e-22}, "in_HSE06": {"coupling_eV_per_u½Å": 0.0068, "coupling_taken_at": "Sr_Ga(0)", "Sommerfeld_factor_at_300_K": 1.0, "coefficient_at_300_K_cm³_per_s": 4.2e-15, "cross_section_cm²": {"150 K": 5.2e-24, "450 K": 2.9e-21}, "its_activation_energy_near_300_K_eV": 0.17}}, "hole_capture": {"reaction": "Sr_Ga(-1) + h⁺ → Sr_Ga(0)", "centre": "attractive", "energy_released_eV": {"HSE06": 0.92, "DD-r²SCAN": 1.63, "HISS": 1.45, "r²SCAN": 0.27}, "barrier_rests_on_an_extended_curve_in": "HSE06, DD-r²SCAN, HISS and r²SCAN", "barrier_on_the_curves_eV": {"HSE06": 0.0, "DD-r²SCAN": 0.06, "HISS": 0.01, "r²SCAN": 0.04}, "Marcus's_barrier_eV": {"HSE06": 0.01, "DD-r²SCAN": 0.02, "HISS": 0.0, "r²SCAN": 0.09}, "emitted_light_eV": {"DD-r²SCAN": 0.45, "HISS": 0.19}, "absorbed_light_that_frees_the_carrier_eV": {"HSE06": 2.3, "DD-r²SCAN": 3.03, "HISS": 2.91, "r²SCAN": 1.3}, "doubts_on_the_cross_section": "A value over 1.1e-14 cm² passes what s-wave scattering allows at 300 K, so it only shows that the capture is very fast.", "direct_multiphonon_cross_section_at_300_K_cm²": {"HSE06": 1.2e-13, "DD-r²SCAN": 3.2e-14, "HISS": 1.1e-13, "r²SCAN": 2.6e-14}, "its_range_among_the_hybrids_in_decades": 0.6, "in_HSE06": {"coupling_eV_per_u½Å": 0.012, "coupling_taken_at": "Sr_Ga(0)", "Sommerfeld_factor_at_300_K": 28.0, "coefficient_at_300_K_cm³_per_s": 7.3e-07, "cross_section_cm²": {"150 K": 2.7e-13, "450 K": 7.1e-14}, "its_activation_energy_near_300_K_eV": -0.03}}, "agreement_between_methods": {"the_level_lies": {"in the gap's lower half": "HSE06, DD-r²SCAN, HISS and r²SCAN"}, "the_lower_barrier_on_the_curves_is": {"the hole's": "HSE06, DD-r²SCAN, HISS and r²SCAN"}, "the_electron's_capture_is": {"inverted": "HSE06, DD-r²SCAN, HISS and r²SCAN"}, "the_hole's_capture_is": {"inverted": "HSE06, DD-r²SCAN and HISS", "not inverted": "r²SCAN"}, "range_of_λ_among_the_hybrids_as_percent_of_its_mean": 17}, "atoms_in_HSE06": {"orbital_that_takes_the_carrier": "By Löwdin's projections at x = 0.5 and one k-point, which can make like atoms differ, it has 57% on O4 (mostly p) and 25% on O8 (mostly p), and 5% on the half of the atoms that is furthest from the defect.", "bonds_and_near_distances_that_change_most_Å_from_0_to_-1": ["O4–O8 2.38 → 2.80", "O4–Ga1 2.086 → 1.882", "O8–Ga3 2.055 → 1.914", "O7–Sr1 2.946 → 3.045", "Ga2–O4 1.896 → 1.798", "O4–Sr1 2.394 → 2.303", "Ga1–O10 1.976 → 2.059"], "columns": "atom | place at x = 0, in Å from the defect's middle | move to x = 1, in Å | moments at x = 0 and 1, in μB | Bader charges likewise", "nearest_atoms": ["Sr1 | 0.00 0.00 0.00 | -0.04 0.04 0.07 | 0.02 0.00 | 1.59 1.58", "O1 | -2.25 0.04 -0.09 | -0.04 0.00 -0.02 | 0.00 0.00 | -1.37 -1.37", "O2 | 0.52 1.96 -1.07 | 0.01 0.01 0.00 | 0.00 0.00 | -1.36 -1.36", "O3 | 2.10 0.02 1.09 | 0.00 0.01 0.02 | 0.00 0.00 | -1.37 -1.37", "O4 | 0.67 -1.97 -1.19 | -0.15 0.08 0.13 | 0.62 0.00 | -0.95 -1.36", "O5 | -0.12 -1.70 1.74 | 0.00 0.00 0.04 | 0.00 0.00 | -1.35 -1.36", "O6 | -0.14 1.73 1.73 | 0.01 0.05 0.04 | 0.01 0.00 | -1.35 -1.36", "O7 | -1.04 0.03 -2.75 | -0.02 0.01 -0.04 | 0.01 0.00 | -1.34 -1.35", "Ga1 | 0.00 -3.16 0.38 | 0.00 0.08 -0.09 | 0.01 0.00 | 2.04 2.04", "Ga2 | -0.14 -1.56 -2.86 | 0.02 0.00 0.15 | 0.01 0.00 | 1.96 1.96", "O8 | 2.67 -2.94 -2.05 | 0.18 -0.08 -0.07 | 0.29 0.00 | -1.17 -1.34", "O9 | 2.85 3.10 -2.13 | 0.01 0.00 -0.01 | 0.00 0.00 | -1.33 -1.33", "O10 | -0.17 -4.59 1.73 | 0.00 0.02 -0.04 | 0.00 0.00 | -1.35 -1.35", "Ga3 | 3.08 -4.53 -3.29 | 0.04 0.01 0.01 | 0.01 0.00 | 2.05 2.05"]}, "curves_in_HSE06": {"columns": "x | Q in u½Å | the cell's energy in eV above its own minimum, of Sr_Ga(0) | of Sr_Ga(-1). Brackets mark a point that the curve leaves out, as one charge's electrons are changing their state there or before it, and a dash one that wasn't obtained.", "points": ["-1.62 | -4.42 | 2.642 | (7.052)", "-1.25 | -3.40 | 1.438 | (5.512)", "-0.85 | -2.31 | 0.623 | 3.750", "-0.43 | -1.17 | 0.150 | 2.218", "0.00 | 0.00 | 0.000 | 1.085", "0.25 | 0.68 | 0.048 | 0.613", "0.50 | 1.36 | 0.187 | 0.275", "0.75 | 2.04 | 0.404 | 0.070", "1.00 | 2.72 | (0.626) | 0.000", "1.36 | 3.69 | (0.821) | 0.146", "1.72 | 4.68 | – | 0.610", "2.08 | 5.66 | – | 1.412", "2.45 | 6.66 | – | 2.613"]}, "host_crystal": {"primitive_cell_Å": ["0.0000 3.0398 0.0000", "-1.3888 0.0000 5.6410", "6.1283 -1.5199 0.0022"], "supercell_matrix": [[-2, -2, -1], [-4, 1, 0], [1, -1, -2]], "nearest_image_Å": 12.6, "means_over_directions_in_r²SCAN": {"optical_permittivity": 3.78, "static_permittivity": 11.0, "mean_longitudinal_optical_phonon_meV": 80}, "masses_of_one_band_and_valley_in_HSE06": {"electron": {"density_of_states": 0.27, "harmonic_mean": 0.27}, "hole": {"density_of_states": 3.7, "harmonic_mean": 3.6}}}, "notes_on_the_results": {"notes_with_values_in_HSE06_unless_they_name_another_method": ["The search for starts, in HSE06 or r²SCAN, met a state well under its own lowest Sr_Ga(0), at this charge or another, in which the host had rearranged further or another defect had formed. That state wasn't taken as a start.", "In HSE06 the carrier changes its orbital on the defect between the minima. The curves keep to one orbital, so barriers beyond that change are less sure."]}, "run_times": ["HSE06 relaxation and search for lower electronic states in our DFT code, 3 runs (170 atoms): 21 to 29 s each on one H100.", "HSE06 in our DFT code: both charges' relaxations, the points of both curves, and the searches for lower electronic states (170 atoms): 229 s on one H100.", "HSE06 relaxation of the perfect supercell, and band edges in the primitive cell, in our DFT code (170 atoms): 19 s on one H200.", "HSE06 electron–phonon couplings with the band edges in our DFT code (170 atoms): 175 s on one H100.", "DD-r²SCAN in our DFT code: both charges' relaxations, the points of both curves, and the searches for lower electronic states (170 atoms): 347 s on one H100.", "DD-r²SCAN relaxation of the perfect supercell, and band edges in the primitive cell, in our DFT code (170 atoms): 17 s on one H200.", "HISS in our DFT code: both charges' relaxations, the points of both curves, and the searches for lower electronic states (170 atoms): 341 s on one H100.", "HISS relaxation of the perfect supercell, and band edges in the primitive cell, in our DFT code (170 atoms): 51 s on one H200.", "r²SCAN in our DFT code: both charges' relaxations, the points of both curves, and the searches for lower electronic states (170 atoms): 968 s on 32 vCPUs (AMD EPYC 9755).", "r²SCAN relaxation of the perfect supercell, and band edges in the primitive cell, in our DFT code (170 atoms): 20 s on 32 vCPUs (AMD EPYC)."]}